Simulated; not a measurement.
{"formula": "MgZnSe2", "space_group": "Cm", "property": "piezoelectric response", "method": {"name": "r²SCAN+rVV10, from the Berry phases and stresses of strained cells, the Born charges and the vibrations at Γ, at 0 K, with the response to a field in r²SCAN", "program": "dft", "known_error": "In our tests of r²SCAN on three crystals like wurtzite, d₃₃ was 2 to 20% from the measured one, and a soft crystal's coefficients, or those whose electrons' and atoms' parts largely cancel, can be much further off."}, "notes": ["The coefficients are the independent ones of one domain, in Voigt's notation, with x along a and y in the plane of a and b. e is for a held strain, and d for a free crystal.", "The remaining notes are on the crystal's structure and ground state.", "The gap in r²SCAN+rVV10 is typically 20 to 30% too narrow, by our tests."], "caution": "Some of these results are doubtful; see the notes after them.", "values": {"largest_longitudinal_e_C_per_m2": 0.19, "largest_longitudinal_d_pC_per_N": 3.2, "largest_shear_d_pC_per_N": 6.1, "size_of_hydrostatic_d_pC_per_N": 0.0, "largest_longitudinal_g_mV_m_per_N": 44.6, "largest_thickness_coupling_k2_percent": 0.5, "largest_shear_thickness_coupling_k2_percent": 1.5, "largest_clamped_film_e31f_C_per_m2": 0.18, "largest_harvesting_figure_GPa": 0.5, "e_C_per_m2": {"e11": 0.17, "e12": -0.05, "e13": -0.11, "e15": 0.07, "e24": -0.17, "e26": -0.07, "e31": 0.05, "e32": -0.12, "e33": 0.07, "e35": -0.1}, "d_pC_per_N": {"d11": 2.7, "d12": -0.7, "d13": -1.9, "d15": 1.9, "d24": -5.9, "d26": -1.9, "d31": 0.8, "d32": -1.8, "d33": 1.0, "d35": -3.3}, "elastic_constants_GPa": {"C11": 99.6, "C12": 33.8, "C13": 43.2, "C22": 95.4, "C23": 45.5, "C33": 88.0, "C44": 26.3, "C55": 23.5, "C66": 15.9, "C15": 3.0, "C25": 7.3, "C35": -9.7, "C46": 7.1}}, "structure": {"cell": {"a": 13.558, "b": 4.078, "c": 7.106, "beta": 99.82}, "sites": [["Mg", "2a", 0, 0, 0], ["Mg", "2a", 0.2461, 0, 0.7402], ["Zn", "2a", 0.4944, 0, 0.492], ["Zn", "2a", 0.7483, 0, 0.2495], ["Se", "2a", 0.1913, 0, 0.0683], ["Se", "2a", 0.4371, 0, 0.8005], ["Se", "2a", 0.6781, 0, 0.5452], ["Se", "2a", 0.932, 0, 0.3161]], "relaxed_in": "r²SCAN+rVV10", "starting_structure": "a calculated one from the Alexandria database"}, "ground_state": {"method": "r²SCAN+rVV10", "program": "dft", "energy_above_hull_meV_per_atom": 26, "magnetic_order": "none"}, "notes_on_the_results": {"notes": ["The longitudinal e is largest in size along (x, y, z) = (0.24, 0.81, 0.53), at −0.19 C/m². Of that, +0.63 comes from the electrons with the atoms held, and −0.82 from the atoms' shifts.", "A plate's most nearly longitudinal thickness vibration has a coupling k² of up to 0.5%, with the plate's normal along (x, y, z) = (0.24, 0.81, 0.54). Along it, the static permittivity with the cell held is 8.0, and the stiffness against stretching is 99 GPa. A shear thickness vibration's k² is up to 1.5%, with the normal along b. Its motion is along (x, y, z) = (0.45, 0.00, 0.89), with an e of 0.18 C/m² in size and a stiffness at zero field of 29.9 GPa. The static permittivity along that normal is 8.1.", "In a film that its substrate holds in the plane, the transverse coefficient e₃₁,f, which is the charge on its faces for a stretch in the plane, is up to 0.18 C/m² in size, with the film's normal along (x, y, z) = (0.23, 0.82, 0.53). With that normal, e₃₁,f is +0.18 C/m² for a stretch along (x, y, z) = (−0.01, −0.54, 0.84), against +0.16 for one across that. Of the +0.18, −0.56 comes from the electrons with the atoms held, and +0.74 from the atoms' shifts. The harvesting figure e₃₁,f²/ε is up to 0.5 GPa, with the normal along (x, y, z) = (0.23, 0.81, 0.53), where the film's relative permittivity is 8.0.", "In size, the largest longitudinal d is 3.2 pC/N, along (x, y, z) = (0.23, 0.81, 0.55). The largest voltage coefficient g of a plate with electrodes on its faces, which is d over the free crystal's permittivity, both along its normal, is 44.6 mV m/N, along (x, y, z) = (0.23, 0.80, 0.55). The largest shear coefficient of any cut is 6.1 pC/N in size, with the field along b, and the shear in a plane that contains the field. The hydrostatic coefficient, which is the polarisation that an equal pressure on all sides gives, is 0.0 pC/N in size.", "The electrons' and the atoms' parts largely cancel, so e and the figures that follow from it are rough."]}, "run_times": {"this_property": ["r²SCAN+rVV10 finite-difference Γ-point phonons with their ground state (8 atoms, 80 k-points): 85 s on 16 vCPUs (AMD EPYC).", "r²SCAN DFPT permittivity and Born charges with their ground state (8 atoms, 80 k-points, 80-point k-mesh for the density and further k-points of its own for the field's response): 27 s on 16 vCPUs (AMD EPYC).", "r²SCAN+rVV10 single point with Berry-phase polarisation, 5 runs (8 atoms, 144 k-points): 57 to 64 s each on 4 vCPUs (AMD EPYC), summing to 5.1 min.", "r²SCAN+rVV10 single point with Berry-phase polarisation, 4 runs (8 atoms, 144 k-points): 30 to 33 s each on 16 vCPUs (AMD EPYC), summing to 2.1 min.", "Together these used 84 vCPU-minutes."]}}